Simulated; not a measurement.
{"formula": "LiTlSnBr4", "space_group": "P2_1/m", "property": "Bader charges", "method": {"name": "r²SCAN+rVV10, with Bader's analysis of the density", "program": "our DFT code", "known_error": "In our tests on over 100 crystals, our DFT code's and VASP's mean charges of an element differed by 0.01 e in the median, and by about 0.3 e at most, in perchlorates, where our DFT code's match a calculation with all the electrons."}, "notes": ["A Bader charge is not an oxidation state: in a salt it's usually smaller, and in an alloy it also counts how the atoms share the space.", "Our own script averages the atoms' charges, and gives any maximum of the density on a bond between two like atoms of a non-metal or metalloid to those atoms.", "The values leave out spin–orbit coupling.", "The remaining notes are on the crystal's structure and ground state.", "Without spin–orbit coupling, the gap in r²SCAN+rVV10 of a halide of Tl or Pb is typically about 10% too narrow.", "With spin–orbit coupling a gap in r²SCAN+rVV10 is usually too narrow, so it needn't be nearer the real one than the gap without."], "values": {"mean_charges_e": {"Li": 0.89, "Tl": 0.71, "Sn": 1.2, "Br": -0.7}, "mean_basin_volumes_Å3": {"Li": 3.6, "Tl": 32.0, "Sn": 24.4, "Br": 37.4}}, "structure": {"cell": {"a": 6.935, "b": 7.188, "c": 8.865, "beta": 108.46}, "sites": [["Li", "2e", 0.2152, 0.25, 0.3082], ["Tl", "2e", 0.7567, 0.25, 0.9267], ["Sn", "2e", 0.7631, 0.25, 0.4165], ["Br", "2e", 0.4303, 0.25, 0.1329], ["Br", "2e", 0.4343, 0.25, 0.5833], ["Br", "4f", -0.0352, 0.5054, 0.2611]], "relaxed_in": "r²SCAN+rVV10", "starting_structure": "a calculated one from the Alexandria database"}, "ground_state": {"method": "r²SCAN+rVV10", "program": "our DFT code", "energy_above_hull_meV_per_atom": 56, "magnetic_order": "none"}, "run_times": {"this_property": ["Our DFT code, r²SCAN+rVV10 single point with Bader charges (14 atoms, 96 k-points): 7 s on 16 vCPUs (AMD EPYC)."]}}